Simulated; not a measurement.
{"formula": "AuGaTe3", "space_group": "P-1", "property": "orbital make-up of the electronic states", "method": {"name": "r²SCAN+rVV10, with Löwdin's projections of the states", "program": "our DFT code", "known_error": "In our tests on 61 crystals, our DFT code and VASP agreed within 0.05 eV on a centre and 1 point on a share nine times in ten, but another choice of orbitals often changes a share by 10 to 60% of itself, and typically moves a centre by 0.1 eV, or by 0.3 for an early metal's d and 0.7 for a metal's p."}, "notes": ["Our DFT code projects the states on free atoms' orbitals, made orthogonal by Löwdin's method, and our own script averages over energy, so counts and shares are approximate.", "A shell's centre is the mean energy of the middle 80% of its filled states, over all its element's atoms, and its marks are the means around their 10% and 90% points. Its count includes its share of the bonds, so a formally empty shell has one too.", "Energies are from the Fermi level, and states are counted down to −12 eV, or −17 for Ga 4s, Ga 4p, Te 5s and Te 5p. A shell may have gaps between its marks, so its centre is a mean and needn't be a level. Weight in a distant band can pull a mark far out, and the centre too.", "Densities of states are of both spins, and are converged to about 5%, except beside narrow peaks and in dips. Those at the Fermi level are averaged over about 0.1 eV, so beside a steep edge they take in its tail.", "The rest of the states lies in shells that aren't named, such as most elements' outer s, or in no orbital, as between the atoms. Most metals' empty p shells aren't projected on, so their neighbours' counts and shares take in part of that weight.", "These states are calculated without spin–orbit coupling, which would split Au 5d and Te 5p."], "caution": "The crystal's structure or ground state is in some doubt; see the notes after the results.", "values": {"filled_shells": {"Au 5d": {"electrons_per_atom": 9.5, "centre_eV": -4.75, "lower_mark_eV": -6.0, "upper_mark_eV": -3.2}, "Ga 4s": {"electrons_per_atom": 1.2, "centre_eV": -7.14, "lower_mark_eV": -12.5, "upper_mark_eV": -3.6}, "Ga 4p": {"electrons_per_atom": 1.9, "centre_eV": null, "lower_mark_eV": null, "upper_mark_eV": -1.7}, "Te 5s": {"electrons_per_atom": 1.8, "centre_eV": -11.33, "lower_mark_eV": -12.8, "upper_mark_eV": -6.1}, "Te 5p": {"electrons_per_atom": 4.2, "centre_eV": -2.97, "lower_mark_eV": -6.2, "upper_mark_eV": -0.9}}, "states_at_the_fermi_level_per_eV_per_atom": 0.04, "mean_states_per_eV_per_atom_in_ranges_from_the_fermi_level": {"−1.5 to 0 eV": 0.44, "−0.3 to 0 eV": 0.16, "0 to 0.3 eV": 0.14, "0 to 1.5 eV": 0.32}, "shares_at_the_fermi_level_percent": {"Te 5p": 78, "Au 5d": 9, "Ga 4p": 4, "Te 5s": 2, "Ga 4s": 2, "the rest": 5}, "states_at_the_fermi_level_per_eV_per_atom_of_its_element": {"Au 5d": 0.018, "Ga 4s": 0.005, "Ga 4p": 0.007, "Te 5s": 0.002, "Te 5p": 0.052}}, "structure": {"cell": {"a": 6.793, "b": 7.079, "c": 7.012, "alpha": 67.33, "beta": 85.79, "gamma": 74.77}, "sites": [["Au", "2i", 0.0202, 0.1955, 0.1492], ["Ga", "2i", 0.1764, 0.2917, 0.5802], ["Te", "2i", 0.1971, 0.6692, 0.5599], ["Te", "2i", 0.2578, 0.9694, 0.9386], ["Te", "2i", 0.3368, 0.3168, 0.2265]], "relaxed_in": "r²SCAN+rVV10", "starting_structure": "a calculated one from the Alexandria database"}, "ground_state": {"method": "r²SCAN+rVV10", "program": "our DFT code", "energy_above_hull_meV_per_atom": 81, "magnetic_order": "none"}, "notes_on_the_results": {"notes": ["Part of Ga 4p lies far down, among the s bands, which pull its lower mark down to −11.9 eV, and can pull its centre too, which comes out at −5.40 eV, so neither is given as a value.", "Within 1.5 eV of the Fermi level the density of states, per eV and atom and averaged over about 0.1 eV, is highest (0.78) at the lower end of that range. Within 1.5 eV of the Fermi level it is lowest (0.033) at +0.05 eV.", "The remaining notes are on the crystal's structure and ground state.", "The ground state's bands, in r²SCAN+rVV10, touch or overlap only slightly, and that functional can close a real gap."]}, "run_times": {"this_property": ["Our DFT code, r²SCAN+rVV10 single point with density of states (10 atoms, 5×5×5 k-mesh, 1,100-point k-mesh for the density of states): 73 s on 16 vCPUs (AMD EPYC)."]}}